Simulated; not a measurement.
{"formula": "Y2MgIr3Si4", "space_group": "P-4m2", "property": "Bader charges", "method": {"name": "r²SCAN, with Bader's analysis of the density", "program": "our DFT code", "known_error": "In our tests on over 100 crystals, our DFT code's and VASP's mean charges of an element differed by 0.01 e in the median, and by about 0.3 e at most, in perchlorates, where our DFT code's match a calculation with all the electrons."}, "notes": ["Sites are numbered by element in the order of the structure's list, and are given only where an element's atoms differ by 0.05 e or more.", "A Bader charge is not an oxidation state: in a salt it's usually smaller, and in an alloy it also counts how the atoms share the space.", "Our own script averages the atoms' charges, and gives any maximum of the density on a bond between two like atoms of a non-metal or metalloid to those atoms.", "Electrons between the atoms, as in an electride, count as an atom's unless the density has a maximum there.", "The values leave out spin–orbit coupling."], "structure": {"cell": {"a": 4.109, "c": 10.194}, "sites": [["Y", "2g", 0, 0.5, 0.2603], ["Mg", "1a", 0, 0, 0], ["Ir", "1b", 0.5, 0.5, 0], ["Ir", "2g", 0, 0.5, 0.6221], ["Si", "1c", 0.5, 0.5, 0.5], ["Si", "1d", 0, 0, 0.5], ["Si", "2g", 0, 0.5, 0.8529]], "relaxed_in": "r²SCAN", "starting_structure": "a calculated one from the Alexandria database"}, "values": {"mean_charges_e": {"Y": 1.78, "Mg": 1.59, "Ir": -2.36, "Si": 0.48}, "charges_of_unlike_sites_e": {"Ir1": -1.84, "Ir2": -2.62, "Si1": 1.19, "Si2": 1.28, "Si3": -0.27}, "mean_basin_volumes_Å3": {"Y": 14.9, "Mg": 5.4, "Ir": 26.5, "Si": 14.4}}, "ground_state": {"method": "r²SCAN", "program": "our DFT code", "energy_above_hull_meV_per_atom": 72, "magnetic_order": "none"}, "run_times": {"this_property": ["Our DFT code, r²SCAN single point with Bader charges (10 atoms, 576 k-points): 27 s on 4 vCPUs (AMD EPYC)."]}}